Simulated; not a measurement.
{"formula": "Cr4MnRh15", "space_group": "P4/mmm", "property": "magnetic ground state among collinear orders", "method": {"name": "r²SCAN", "program": "dft", "known_error": "On metals of V to Ni other than oxides and halides in our tests, it told rightly whether a magnet has a net moment or is an antiferromagnet in 82 of 96, made strong magnets' net moments 14% too large on average, and gave moments to 13 of 22 that have no magnetic order. Its competing phases and elements may have used any of our builds. Put on one zero, their energies agreed within 0.13 meV per atom in nine of ten, but about one magnetic run in fifty ended in another state."}, "notes": ["The moments are spins alone, and a site's is that within a sphere whose radius is about 0.4 of its atom's shortest bond.", "A label such as Cr1 counts that element's sites, in the structure's order.", "r²SCAN puts the magnetic metals Cr, Fe and Co too low in energy beside many of their compounds, so one that has been made can seem unstable, most of all where that element is among its competing phases.", "Plain r²SCAN's moments in the antiferromagnetic metals that we tested were about right where the measured ones are large, but 1 to 2 μB too high where those are about 2 μB or less. Plain r²SCAN also gives moments, small or large, to many metals that have no magnetic order."], "caution": "Some of these results are doubtful; see the notes after them.", "structure": {"cell": {"a": 3.79, "c": 18.949}, "sites": [["Cr", "2g", 0, 0, 0.2], ["Cr", "2g", 0, 0, 0.4005], ["Mn", "1a", 0, 0, 0], ["Rh", "1c", 0.5, 0.5, 0], ["Rh", "2e", 0, 0.5, 0.5], ["Rh", "2h", 0.5, 0.5, 0.2008], ["Rh", "2h", 0.5, 0.5, 0.4], ["Rh", "4i", 0, 0.5, 0.1014], ["Rh", "4i", 0, 0.5, 0.3003]], "relaxed_in": "r²SCAN", "starting_structure": "a calculated one from the Alexandria database"}, "values": {"magnetic_order": "antiferromagnetic", "kind_of_order_is_decided_in_this_method": true, "net_moment_μB_per_formula_unit": 0.0, "site_moments_μB": {"Cr1": [2.75, -2.75], "Cr2": [2.83, -2.83], "Mn": [3.8, -3.8]}, "list_of_orders": [{"order": "the ground state's order (spins opposed in all of the Cr1–Mn pairs at 3.77 Å and all of the Cr2–Cr2 pairs at 3.78 Å)", "energy_meV_per_magnetic_atom": -35}, {"order": "Cr opposed to Mn (spins opposed in all of the Cr1–Mn pairs at 3.77 Å and none of the Cr2–Cr2 pairs at 3.78 Å)", "energy_meV_per_magnetic_atom": -8.6}, {"order": "spins opposed in none of the Cr1–Mn pairs at 3.77 Å and all of the Cr2–Cr2 pairs at 3.78 Å", "energy_meV_per_magnetic_atom": -6.5}, {"order": "parallel spins", "energy_meV_per_magnetic_atom": 0}]}, "ground_state": {"method": "r²SCAN", "program": "dft", "energy_above_hull_meV_per_atom": 3}, "notes_on_the_results": {"notes": ["By their coarse meshes of k-points, the list's energies can be several meV off.", "Spins are opposed in all of the Cr2–Cr2 pairs at 3.77 Å and in all of the Cr1–Cr1 pairs at 3.79 Å.", "This is the lowest state found from 30 collinear starts. The list's distances and energies, per Cr or Mn atom, are from rougher runs with fewer k-points, on the structure relaxed from parallel spins. With the two compared states relaxed and with the full k-points, this state lies 35 meV per Cr or Mn atom below parallel spins. The list leaves out further states, from +7.5 up."]}}